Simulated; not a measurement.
{"material": "Pm-3m TbHg(110) on Pm-3m FeRh(110)", "family": "joints between two conductors", "design": {"substrate": "FeRh", "film": "TbHg", "fit": 1}, "method": "One abrupt interface between two stoichiometric slabs in vacuum, at 0 K, with the film strained to the substrate. Indices are on the axes of each space group's standard setting. Each crystal was relaxed beforehand in r²SCAN+rVV10 in VASP. The learned potential PET-MAD ranked its faces and endings, and with D3 chose the arrangement, and but for magnetic metals and some other magnets set the film's thinning and inner displacements and each slab's far face, which DFT holds as they are. r²SCAN+rVV10 in our DFT code (PAW, 480 eV, dipole correction) relaxed up to 6 Å on each side of the interface, and the same atoms of each slab alone, for up to three pairs of endings. The values are those of the pair with the highest work of separation less the cost of its two cuts, which is the potential's less what the bare slabs gain in DFT.", "check_against_measurements": {"summary": "The works were compared with published values for 30 pairs. The 6 pairs of solid elements, whose values rest on estimated surface energies, were 0.27 J/m² off (root mean square), but the 24 of a metal on a carbide, nitride or boride, mostly measured as liquid drops and then raised by 28% (the median by which the solid metals' calculated surface energies exceed their liquids' measured surface tensions), were 1.3 J/m² too high on average, and their differences hardly beat predicting none (1.15 against 1.26 J/m²). The work functions of 41 faces, nearly all of elements, were 0.31 eV off, and 0.11 eV too low on average. Works between other compounds, and the distance, are unchecked. About a fifth of the library was added after this comparison: most of its magnets, ordered alloys and semimetals, every crystal of over 24 atoms, and those with Pr, Nd or a noble gas.", "properties": {"work of separation": {"bar": "missed, with an error in a change of 1.18 J/m², against a bar of 0.45 and 1.44 for predicting no change", "least_change_taken_as_resolved": "1.45 J/m²"}, "contact potential": {"bar": "missed, with an error in a change of 0.41 eV, against a bar of 0.30 and 0.82 for predicting no change", "least_change_taken_as_resolved": "0.45 eV"}}}, "known_limit": "Where our DFT code holds a lanthanide's 4f shell in the core, it uses pslibrary's PAW files with an added f projector. That projector was set by agreement with VASP, so a repeat in VASP isn't wholly independent.", "warnings": ["r²SCAN often makes a magnetic metal's moments too large, as it may FeRh's.", "The 4f electrons of Tb are held in the core, as for a trivalent atom, by pslibrary's PAW files with an added f projector that was set by agreement with VASP.", "Nothing tests how far the two crystals would react in time, or whether this interface could be grown. Other faces, endings or oxygen contents can give very different values."], "substrate": {"formula": "FeRh", "space_group": "Pm-3m", "lattice_lengths_A": [2.984, 2.984, 2.984], "face": "(110)", "cells_in_the_ending": 1, "outer_planes_before_relaxing": "FeRh, FeRh at 2.1 Å", "on_the_relaxed_bare_face": "each element's outermost atom lies at a depth of 0.0 Å for Fe and 0.2 Å for Rh", "bare_work_function_eV": 4.87}, "film": {"formula": "TbHg", "space_group": "Pm-3m", "lattice_lengths_A": [3.695, 3.695, 3.695], "face": "(110)", "cells_in_the_ending": 1, "outer_planes_before_relaxing": "TbHg, TbHg at 2.6 Å", "on_the_relaxed_bare_face": "each element's outermost atom lies at a depth of 0.0 Å for Tb and 0.1 Å for Hg", "note": "The lattice lengths are the unstrained crystal's, and the bare levels the strained film's.", "bare_work_function_eV": 3.73}, "fit": "2 cells of TbHg(110) on 3 of FeRh(110), with [1-10] along [1-11], in 37.8 Å² and 56 atoms; the film is strained by −1.1% and −1.1% in the plane and +1.0% along its normal", "values": {"work_of_separation_J_per_m2": 3.15, "shortest_distance_across_A": 2.57, "contact_potential_eV": -1.14}, "standard_errors": {}, "definitions": {"work_of_separation_J_per_m2": "The energy to part the interface into two relaxed slabs, with the film still strained.", "shortest_distance_across_A": "The shortest distance between an atom of the substrate and one of the film.", "contact_potential_eV": "The film's work function less the substrate's, on the bare faces that join."}, "search": ["the learned potential PET-MAD, with D3's dispersion, relaxed 32 placings, and has a work of separation of 3.13 J/m² for this one", "FeRh ends, before relaxing and in one cell of its face, in FeRh, FeRh at 2.1 Å", "TbHg ends, before relaxing and in one cell of its face, in TbHg, TbHg at 2.6 Å", "the potential has no spin, and was given V in place of Fe and Y in place of Tb", "in the search, magnetic FeRh kept its bulk's structure throughout"], "other_endings": [], "bonding": "shortest distance across 2.57 Å (Tb–Rh, the film's atom first); contacts within 1.17 times their covalent radii and 0.7 Å of both atoms' shortest: Tb–Rh 7.9 per nm² at 2.57–3.17 Å, Hg–Rh 5.3 per nm² at 2.78 Å, Tb–Fe 5.3 per nm² at 2.85–2.87 Å, Hg–Fe 10.6 per nm² at 2.94–2.97 Å", "magnetism": ["bulk FeRh is ferromagnetic, with 3.4 µB on Fe and 1.1 µB on Rh and 4.4 µB for each formula unit, which came lowest from 4 collinear starts in VASP's r²SCAN before it was relaxed, by 55 meV for each magnetic atom; longer and non-collinear orders weren't tried, and the real crystal's may differ", "in our DFT code's spheres, which differ from VASP's, its magnetic atoms nearest the interface have 3.2 to 3.4 µB on Fe, against 3.5 µB on Fe at the bare face; inside the slab they have 3.4 µB on Fe", "with spins started as in the bulk, the joined cell has 77.7 µB, and its parts 78.3"], "moments_of_the_structures_atoms_bohr_magnetons": [3.45, 1.02, 3.44, 1.09, 3.42, 1.09, 3.43, 1.09, 3.39, 1.05, 3.24, 0.87, 3.45, 1.02, 3.45, 1.09, 3.42, 1.09, 3.42, 1.1, 3.39, 1.05, 3.37, 0.72, 3.45, 1.02, 3.44, 1.09, 3.42, 1.09, 3.43, 1.09, 3.41, 1.05, 3.25, 0.87, 0.11, 0.02, 0.07, 0.01, 0.03, 0.01, -0.01, 0.01, -0.08, -0.02, 0.11, 0.02, 0.08, 0.01, 0.03, 0.01, -0.04, 0.01, -0.18, -0.02], "structure": {"cell_A": [[2.984, 4.221, 0.0], [-5.969, 4.221, 0.0], [0.0, 0.0, 38.4]], "symbols": "Fe Rh Fe Rh Fe Rh Fe Rh Fe Rh Fe Rh Fe Rh Fe Rh Fe Rh Fe Rh Fe Rh Fe Rh Fe Rh Fe Rh Fe Rh Fe Rh Fe Rh Fe Rh Tb Hg Tb Hg Tb Hg Tb Hg Tb Hg Tb Hg Tb Hg Tb Hg Tb Hg Tb Hg", "substrate_atoms": 36, "positions_from_the_learned_potential_A": [[-2.98, 6.33, 7.37], [-1.49, 4.22, 7.37], [-2.98, 4.22, 9.48], [-1.49, 6.33, 9.48], [-2.98, 6.33, 11.59], [-1.49, 4.22, 11.59], [-2.98, 4.22, 13.7], [-1.49, 6.33, 13.7], [-2.98, 6.33, 15.81], [-1.49, 4.22, 15.81], [-2.98, 4.22, 17.92], [-1.49, 6.33, 17.92], [-0.0, 2.11, 7.37], [-4.48, 4.22, 7.37], [0.0, 0.0, 9.48], [1.49, 2.11, 9.48], [-0.0, 2.11, 11.59], [-4.48, 4.22, 11.59], [0.0, 0.0, 13.7], [1.49, 2.11, 13.7], [-0.0, 2.11, 15.81], [-4.48, 4.22, 15.81], [0.0, 0.0, 17.92], [1.49, 2.11, 17.92], [-2.98, 2.11, 7.37], [1.49, 4.22, 7.37], [-0.0, 4.22, 9.48], [-1.49, 2.11, 9.48], [-2.98, 2.11, 11.59], [1.49, 4.22, 11.59], [-0.0, 4.22, 13.7], [-1.49, 2.11, 13.7], [-2.98, 2.11, 15.81], [1.49, 4.22, 15.81], [-0.0, 4.22, 17.92], [-1.49, 2.11, 17.92], [1.44, 2.1, 31.02], [1.44, 5.26, 31.03], [2.94, 4.2, 28.37], [-0.05, 3.16, 28.41], [1.45, 2.1, 25.74], [1.45, 5.26, 25.74], [2.94, 4.21, 23.08], [-0.06, 3.16, 23.18], [1.45, 2.1, 20.47], [1.45, 5.19, 20.47], [-1.55, 4.21, 31.02], [-1.55, 7.37, 31.03], [-0.05, 6.31, 28.37], [-3.04, 5.27, 28.41], [-1.54, 4.21, 25.74], [-1.54, 7.37, 25.74], [-0.04, 6.32, 23.07], [-3.02, 5.27, 23.17], [-1.53, 4.21, 20.47], [-4.5, 3.23, 20.48]], "relaxed_positions_A": [[-2.98, 6.33, 7.37], [-1.49, 4.22, 7.37], [-2.98, 4.22, 9.48], [-1.49, 6.33, 9.48], [-2.98, 6.33, 11.59], [-1.49, 4.22, 11.59], [-2.98, 4.22, 13.7], [-1.48, 6.33, 13.69], [-2.95, 6.32, 15.77], [-1.49, 4.22, 15.81], [-3.11, 4.17, 17.96], [-1.55, 6.23, 17.89], [0.0, 2.11, 7.37], [-4.48, 4.22, 7.37], [0.0, 0.0, 9.48], [1.49, 2.11, 9.48], [0.0, 2.11, 11.59], [-4.48, 4.22, 11.59], [-0.0, -0.0, 13.69], [1.49, 2.11, 13.68], [-0.04, 2.11, 15.77], [-4.5, 4.21, 15.78], [-0.0, -0.01, 18.05], [1.49, 2.1, 17.7], [-2.98, 2.11, 7.37], [1.49, 4.22, 7.37], [0.0, 4.22, 9.48], [-1.49, 2.11, 9.48], [-2.98, 2.11, 11.59], [1.49, 4.22, 11.59], [-0.0, 4.22, 13.7], [-1.5, 2.11, 13.69], [-2.99, 2.11, 15.85], [1.51, 4.23, 15.78], [0.12, 4.26, 17.97], [-1.44, 2.2, 17.89], [1.45, 2.1, 30.88], [1.45, 5.26, 30.89], [2.95, 4.2, 28.23], [-0.04, 3.16, 28.27], [1.46, 2.1, 25.6], [1.46, 5.26, 25.6], [2.95, 4.21, 22.92], [-0.04, 3.14, 23.02], [1.46, 2.1, 20.26], [1.48, 5.21, 20.39], [-1.53, 4.21, 30.88], [-1.53, 7.37, 30.89], [-0.03, 6.31, 28.23], [-3.02, 5.27, 28.27], [-1.52, 4.21, 25.6], [-1.52, 7.38, 25.6], [-0.03, 6.32, 22.94], [-3.01, 5.28, 23.01], [-1.52, 4.21, 20.33], [-4.52, 3.21, 20.4]], "largest_force_eV_per_A": 0.063}, "notes_on_the_results": {"warnings": ["Real FeRh is ferromagnetic only above about 370 K, and an antiferromagnet below that (Barton et al., Sci. Rep. 7, 44397)."]}, "run_times": ["structure search with the learned potential PET-MAD and D3 (56 atoms): 123 s on 16 vCPUs (AMD EPYC).", "r²SCAN+rVV10 relaxation of a slab in our DFT code (56 atoms): 1,688 s on 16 vCPUs (AMD EPYC).", "r²SCAN+rVV10 single point of a slab in our DFT code, 3 runs (20 to 56 atoms): 25 to 607 s each on 16 vCPUs (AMD EPYC).", "r²SCAN+rVV10 relaxation of a slab in our DFT code, 2 runs (20 to 36 atoms): 26 to 85 s each on 16 vCPUs (AMD EPYC)."]}